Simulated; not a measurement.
{"formula": "Tl3Er2SbS6", "space_group": "C2/m", "property": "Mössbauer parameters", "of": {"nucleus": "121Sb"}, "method": {"name": "r²SCAN+rVV10", "program": "our DFT code", "known_error": "In our tests its isomer shifts missed 16 measured ones by 0.5 mm/s on average, and its quadrupole couplings missed 83 measured ones of various elements, three of them Sb's, by 10% in the median."}, "notes": ["The parameters are for atoms at rest. Velocities are for the γ ray of 37.13 keV. The coupling is eQVzz, for the ground level's tabulated quadrupole moment Q of −543 mb (Stone, IAEA, INDC(NDS)-0833, 2021).", "The isomer shift is against InSb, from the density at the nucleus by a straight line that is fitted to the measured shifts of 16 sites. In our tests that line put InSb itself at +0.47 mm/s, and not at zero. How well it ranks similar crystals hasn't been tested. Any hyperfine field from the 4f moments of Er is left out.", "Spin–orbit coupling is left out, which can move the gradients at and beside Tl and Sb. In our tests it moved some heavy elements' by next to nothing, and Bi's in Bi₂Se₃ by over half.", "The remaining notes are on the crystal's structure and ground state.", "Er is calculated as trivalent, with its 4f electrons held in the core, so their moment and levels are left out. Its PAW file is pslibrary's, regenerated with an added f projector that was set by agreement with VASP.", "Without spin–orbit coupling, a narrow gap in r²SCAN+rVV10 of a compound of Sb, Te, Hg or Tl can be too wide as well as too narrow.", "With spin–orbit coupling a gap in r²SCAN+rVV10 is usually too narrow, so it needn't be nearer the real one than the gap without.", "The ground state's values with spin–orbit coupling are our DFT code's without it, plus the changes that VASP finds in r²SCAN, since our DFT code can't add it with our PAW files that hold 4f electrons in the core."], "caution": "The crystal's structure or ground state is in some doubt; see the notes after the results.", "values": {"sites": {"Sb": {"isomer_shift_mm_per_s": -8.45, "quadrupole_coupling_mm_per_s": 1.16, "Vzz_1e21_V_per_m2": -2.64, "asymmetry": 0.0, "Vzz_axis": "at 57° to its shortest bond (to S)"}}}, "structure": {"cell": {"a": 6.874, "b": 11.912, "c": 7.76, "beta": 107.18}, "sites": [["Tl", "2a", 0, 0, 0], ["Tl", "4g", 0, 0.3331, 0], ["Er", "4h", 0, 0.1666, 0.5], ["Sb", "2d", 0, 0.5, 0.5], ["S", "4i", 0.2297, 0, 0.6997], ["S", "8j", 0.2349, 0.3315, 0.6991]], "relaxed_in": "r²SCAN+rVV10", "starting_structure": "a calculated one from the Alexandria database"}, "ground_state": {"method": "r²SCAN+rVV10", "program": "our DFT code", "energy_above_hull_meV_per_atom": 11, "magnetic_order_without_4f_moments": "none"}, "notes_on_the_results": {"notes": ["By Löwdin's projections, Sb's valence shell holds 1.93 s and 2.21 p electrons, of which the p orbital along the axis of Vzz holds 0.75 electrons, and the two across it 0.73 each on average. These counts move charge from anions to cations, so they compare only between sites with like neighbours, and to about 0.03 electron. In our tests an imbalance of under 0.2 electron followed the gradient poorly. In a few test crystals an s electron was worth about −19 mm/s of shift, and a p electron +1.", "The remaining notes are on the crystal's structure and ground state.", "The ground state's band edges weren't searched for again with spin–orbit coupling, so its gap with that may be too wide."]}, "run_times": {"this_property": ["Our DFT code, r²SCAN+rVV10 single point with electric field gradients (12 atoms, 160 k-points): 28 s on 16 vCPUs (Intel Xeon).", "Our DFT code, r²SCAN+rVV10 single point (12 atoms, 160 k-points): 45 s on 16 vCPUs (Intel Xeon).", "Together these used 19 vCPU-minutes."]}}